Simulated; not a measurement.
{"property": "XPS core-level shifts at a defect", "host": "4H-SiC", "formula": "SiC", "space_group": "P6_3mc", "defect": "Hg on a site of Si", "symbol": "Hg_Si(-2)", "charge": -2, "series": ["Core-level shifts of the host's atoms around a guest on a site of Si in 4H-SiC"], "method": "Every value is calculated by DFT, and not measured, in the plane-wave PAW program VASP 6.6.1. The cell has 160 sites, on a lattice from r²SCAN in our DFT code, with one mean-value k-point, a cutoff of 410 eV and the PAW files C, Hg and Si_GW. The start is the lowest state of this charge in an earlier search of many sites, shapes and spins, in r²SCAN and HSE06. Its relaxation is in the meta-GGA r²SCAN, as a closed shell. That state's bonds, charges and core levels are used to choose at most three atoms, within 5.5 Å of the defect. On that structure, r²SCAN, the screened hybrid HSE06 and the GGA PBEsol give each one's binding energy as the difference of two total energies (ΔSCF), without and with a whole core hole. Its electron leaves the cell, the valence electrons relax, and the atoms and the other core electrons are held. The hole has no spin, and there is no spin–orbit coupling. Such an energy holds a constant of the PAW file, so only its shift is given, from a reference in the same supercell. Our own code aligns each cell with the perfect one by its far atoms' core levels, and takes out the potential of a charged defect's images, as Kumagai and Oba's point charges (Phys. Rev. B 89, 195205) in the crystal's calculated static permittivity. Bader charges are from critic2, with the smooth valence density summed in the whole density's basins, so they can differ from all-electron ones. The warm-ups start from neutral atoms' density, which in a charged cell draws a harmless warning from VASP's mixer (BRMIX).", "definitions": "A positive shift is to a higher binding energy. It's that between two peaks of one sample, with one Fermi level, in the limit of few defects. A defect that moves the Fermi level also moves all the peaks together, which isn't counted. A charged defect's own potential is counted, with no screening by free carriers or by a nearby defect of the other sign. The initial-state part is from the Kohn–Sham core level in the ground state, and the screening part is the rest, which is negative where the electrons screen the hole better than at the reference. The final state is the one that an SCF with a closed shell reached, and there are no satellites, widths or intensities. Few atoms lie beside a dilute defect, so a shift doesn't show that its peak could be seen. A small v is a vacancy.", "lab_check": "This method missed its lab check, whose mark was a mean miss of 25%. On 36 shifts of a host's atom with one or two known bonds changed, r²SCAN's mean miss was 0.63 eV, or 56% of the measured shifts' mean size (59% in HSE06 and 52% in PBEsol). Of the 34 that were measured at 0.3 eV or more, it gave 33 the right sign and 1 almost no shift, but it gave the smaller shift of Si–H in silicon the wrong sign. All are lines of O, C, Si, Ge or As, so no metal's line was checked, and none was measured at a lone defect in a bulk crystal. They are of the same bond at a surface, at an interface or in a film, where its strain, screening and charge differ. Our shift was too large in 13 of the 14 where our defect was charged (mostly O–H), and too small in 15 of the 22 where it was neutral. On 6 shifts between two forms of a guest, mostly in heavily doped or implanted samples, r²SCAN's mean miss was 2.55 eV (89%), with every sign right. Most of that miss is from two shifts in SiO₂ between forms of opposite charge, which it made about 2.5 times too large.", "known_error": "In our tests in r²SCAN, a cell about twice as large moved 35 shifts at 16 charged defects by a mean 0.02 eV (1.5% of their mean size) and at most 0.08, and 12 shifts at 6 neutral ones by a mean 0.04 eV (6%) and at most 0.15, at a deep defect in silicon. A cutoff of 600 eV with harder PAW files for the light elements moved 20 shifts by a mean 0.01 eV (0.7%). Like atoms' core levels in the perfect cells differ by up to 0.04 eV, and mostly by under 0.01, so a shift of under 0.1 eV means little. Searching 47 defects again, with three times the random moves, found a state that was over 0.1 eV lower at 5 of their 154 stable charges (3%), all in oxides.", "notes": ["Hg's own line isn't given, as this defect is the reference for Hg's other forms in this crystal.", "In our tests on a few gas molecules, the frozen core of this PAW file for Si made Si 2p shifts about 10% larger than all-electron ΔSCF's in PySCF with bonds to F or Cl, and about 20% with bonds to O."], "lines": [{"line": "C 1s", "atom": "C4", "which": "the C whose bonds the defect changes most, or one of several such, which is on or near a site of its own, 2.2 Å from the nearest part of the defect", "neighbours_in_r²SCAN": "3 Si at 1.80 to 1.81 Å and 1 Hg at 2.18 Å", "Bader_charge_in_r²SCAN_e": -2.47, "against": "the line of C on the same kind of site in the perfect crystal", "shift_eV": {"r²SCAN": -1.74, "HSE06": -1.76, "PBEsol": -1.63}, "shift_from_the_mean_line_of_all_its_sites_eV": {"r²SCAN": -1.72, "HSE06": -1.73, "PBEsol": -1.6}, "agreement_between_methods": "The three methods agree on the sign. They span 0.13 eV, or 8% of their mean size.", "parts_in_r²SCAN_eV": {"initial_state": -1.55, "screening": -0.19}, "alignment_and_images_included_in_r²SCAN_eV": -0.66, "reference_sites_in_r²SCAN": [{"share": 0.5, "neighbours": "4 Si at 1.88 to 1.90 Å", "Bader_charge_e": -2.73, "shift_from_the_mean_eV": -0.03}, {"is_this_atom's": true, "share": 0.5, "neighbours": "4 Si at 1.89 Å", "Bader_charge_e": -2.73, "shift_from_the_mean_eV": 0.03}]}, {"line": "Si 2p", "atom": "Si6", "which": "of the Si at and around the defect, the one with the largest initial-state shift, which is on or near a site of its own, 3.1 Å from the nearest part of the defect", "neighbours_in_r²SCAN": "4 C at 1.81 to 1.91 Å", "Bader_charge_in_r²SCAN_e": 2.75, "against": "the line of Si on the same kind of site in the perfect crystal", "shift_eV": {"r²SCAN": -1.0, "HSE06": -1.0, "PBEsol": -0.97}, "shift_from_the_mean_line_of_all_its_sites_eV": {"r²SCAN": -0.98, "HSE06": -0.98, "PBEsol": -0.95}, "agreement_between_methods": "The three methods agree on the sign. They span 0.03 eV, or 3% of their mean size.", "parts_in_r²SCAN_eV": {"initial_state": -0.99, "screening": -0.01}, "alignment_and_images_included_in_r²SCAN_eV": -0.64, "reference_sites_in_r²SCAN": [{"share": 0.5, "neighbours": "4 C at 1.88 to 1.89 Å", "Bader_charge_e": 2.74, "shift_from_the_mean_eV": -0.02}, {"is_this_atom's": true, "share": 0.5, "neighbours": "4 C at 1.89 to 1.90 Å", "Bader_charge_e": 2.73, "shift_from_the_mean_eV": 0.02}]}], "structure_in_r²SCAN": {"shape": "One Hg lies on a 4-fold site of Si, with 4 C at 2.18 Å. The site of Si that holds Hg is of kind 2 of 2, which has 4 C at 1.89 to 1.90 Å in the perfect crystal.", "largest_force_eV_per_Å": 0.01, "triplet_above_the_closed_shell_at_this_structure_and_k_point_eV": 2.22, "nearest_and_most_shifted_atoms": {"columns": "atom, x, y and z (Å from the defect's middle), Bader charge (e), and initial-state shift (eV; C 1s and Si 2p) from its own site in the perfect crystal, or for one of the defect's own atoms from its reference", "rows": ["Hg1 0.000 0.000 0.000 +0.32 –", "C2 1.782 -1.013 -0.733 -2.47 -1.59", "C3 0.012 2.050 -0.733 -2.47 -1.58", "C4 -1.776 -1.025 -0.732 -2.47 -1.55", "C5 0.006 0.003 2.185 -2.46 -1.49", "Si6 1.574 -2.657 -0.016 +2.75 -0.99", "Si7 -1.516 2.691 -0.016 +2.75 -0.99", "Si8 -1.564 -2.667 -0.014 +2.75 -0.97", "Si9 -3.095 -0.022 -0.016 +2.75 -0.96", "Si10 -1.562 -0.899 -2.525 +2.75 -0.93", "Si11 1.536 2.697 -0.016 +2.75 -0.98", "Si12 3.104 -0.018 -0.015 +2.74 -0.97", "Si13 -1.527 -0.882 2.555 +2.75 -0.93", "Si14 1.573 -0.897 -2.525 +2.76 -0.94", "Si15 0.008 1.814 -2.526 +2.76 -0.95", "Si16 0.007 1.772 2.556 +2.75 -0.93"]}, "primitive_cell_Å": ["3.0779 0.0000 0.0000", "-1.5390 2.6655 0.0000", "0.0000 0.0000 10.0772"], "supercell_matrix": [[0, 4, 0], [2, -1, -1], [-5, -2, 0]], "nearest_image_Å": 12.3}, "run_times": ["r²SCAN relaxation in VASP, with core levels and a triplet's single point (160 atoms): 300 s on 16 vCPUs (AMD EPYC).", "r²SCAN relaxation of the perfect cell in VASP, with core levels and Bader charges (160 atoms): 369 s on 16 vCPUs (AMD EPYC).", "r²SCAN single point in VASP, and its Bader charges in critic2, 2 runs (160 atoms): 183 to 228 s each on 16 vCPUs (AMD EPYC).", "r²SCAN single points without a core hole and with each, in VASP, from a semilocal warm-up, 3 runs (160 atoms): 379 to 752 s each on 16 vCPUs (AMD EPYC, Intel Xeon).", "HSE06 single point without a core hole, in VASP, from a semilocal warm-up, 2 runs (160 atoms): 518 to 651 s each on 16 vCPUs (AMD EPYC, Intel Xeon).", "HSE06 single point with a core hole, in VASP, from a semilocal warm-up, 6 runs (160 atoms): 397 to 755 s each on 16 vCPUs (AMD EPYC, Intel Xeon).", "PBEsol single points without a core hole and with each, in VASP, from a semilocal warm-up, 3 runs (160 atoms): 191 to 249 s each on 16 vCPUs (AMD EPYC).", "PBEsol single point without a core hole, in VASP, from a semilocal warm-up (160 atoms): 72 s on 16 vCPUs (AMD EPYC)."]}